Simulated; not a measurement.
{"formula": "Ba3AgAu", "space_group": "P-1", "property": "orbital make-up of the electronic states", "method": {"name": "r²SCAN, with Löwdin's projections of the states", "program": "our DFT code", "known_error": "In our tests on 61 crystals, our DFT code and VASP agreed within 0.05 eV on a centre and 1 point on a share nine times in ten, but another choice of orbitals often changes a share by 10 to 60% of itself, and typically moves a centre by 0.1 eV, or by 0.3 for an early metal's d and 0.7 for a metal's p."}, "notes": ["Our DFT code projects the states on free atoms' orbitals, made orthogonal by Löwdin's method, and our own script averages over energy, so counts and shares are approximate.", "A shell's centre is the mean energy of the middle 80% of its filled states, over all its element's atoms, and its marks are the means around their 10% and 90% points. Its count includes its share of the bonds, so a formally empty shell has one too.", "Energies are from the Fermi level, and states are counted down to −12 eV, or −17 for Ba 5p. A shell may have gaps between its marks, so its centre is a mean and needn't be a level. Weight in a distant band can pull a mark far out, and the centre too.", "Densities of states are of both spins, and are converged to about 5%, except beside narrow peaks and in dips. Those at the Fermi level are averaged over about 0.1 eV, so beside a steep edge they take in its tail.", "The rest of the states lies in shells that aren't named, such as most elements' outer s, or in no orbital, as between the atoms. Most metals' empty p shells aren't projected on, so their neighbours' counts and shares take in part of that weight.", "The empty d shell of Ba is projected on for the shares, and not for the counts.", "The d shell of Ba is wide enough to take in part of the neighbours' states, so its weight at the Fermi level can be too high.", "These states are calculated without spin–orbit coupling, which would split Au 5d and Ba 5p."], "caution": "The crystal's structure or ground state is in some doubt; see the notes after the results.", "values": {"filled_shells": {"Ba 5p": {"electrons_per_atom": 6.0, "centre_eV": -14.59, "lower_mark_eV": -14.8, "upper_mark_eV": -14.4}, "Ag 4d": {"electrons_per_atom": 9.9, "centre_eV": -5.06, "lower_mark_eV": -5.4, "upper_mark_eV": -4.5}, "Au 5d": {"electrons_per_atom": 9.8, "centre_eV": -4.64, "lower_mark_eV": -5.0, "upper_mark_eV": -4.5}}, "states_at_the_fermi_level_per_eV_per_atom": 0.89, "mean_states_per_eV_per_atom_in_ranges_from_the_fermi_level": {"−1.5 to 0 eV": 0.53, "−0.3 to 0 eV": 0.76, "0 to 0.3 eV": 1.03, "0 to 1.5 eV": 1.32}, "shares_at_the_fermi_level_percent": {"Ba 5d": 72, "Au 5d": 1, "Ag 4d": 1, "the rest": 27}, "states_at_the_fermi_level_per_eV_per_atom_of_its_element": {"Ba 5d": 1.07, "Ag 4d": 0.027, "Au 5d": 0.037}}, "structure": {"cell": {"a": 6.764, "b": 8.295, "c": 8.284, "alpha": 97.76, "beta": 105.68, "gamma": 106.83}, "sites": [["Ba", "2i", -0.0695, 0.4449, 0.2148], ["Ba", "2i", 0.259, 0.116, 0.893], ["Ba", "2i", 0.4294, 0.2108, 0.4621], ["Ag", "2i", 0.0677, 0.8413, 0.4878], ["Au", "2i", 0.2377, 0.8353, 0.1685]], "relaxed_in": "r²SCAN", "starting_structure": "a calculated one from the Alexandria database"}, "ground_state": {"method": "r²SCAN", "program": "our DFT code", "energy_above_hull_meV_per_atom": 27, "magnetic_order": "none"}, "notes_on_the_results": {"notes": ["Within 1.5 eV of the Fermi level the density of states, per eV and atom and averaged over about 0.1 eV, is highest (1.58) at +1.20 eV. Within 1.5 eV of the Fermi level it is lowest (0.065) at the lower end of that range.", "The remaining notes are on the crystal's structure and ground state.", "The crystal's relaxation moved far from the starting structure."]}, "run_times": {"this_property": ["Our DFT code, r²SCAN single point with density of states, 2 runs (10 atoms, 150 k-points, 891-point k-mesh for the density of states): 70 s to 1.9 min each on 16 vCPUs (AMD EPYC).", "Of these, the runs added for the analysis of the shells (methods run: r²SCAN) used 31 vCPU-minutes.", "Of these, the runs added for the analysis of the Fermi level (methods run: r²SCAN) used 19 vCPU-minutes.", "A calculation may also rest on runs that weren't added for it."]}}